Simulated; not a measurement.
{"formula": "Y2PtSi2", "space_group": "P4/mbm", "property": "optical response and colour of a metal", "method": {"name": "r²SCAN", "program": "dft", "known_error": "In our tests on 21 metals, its reflectance near 633 nm missed the measured one by 4 percentage points in the median, but by 19 to 28 in copper, TiN and AuAl₂, and in an earlier test by 38 in VN."}, "notes": ["The spectrum is that of independent particles, without local fields or spin–orbit coupling. The free electrons' damping isn't calculated, but taken as 0.1 eV. The transitions between bands are smeared by 0.1 eV, and their lifetimes, which would smooth peaks and dips, are left out.", "A reflectance is a flat surface's at normal incidence, and the colour is that of its mirror reflection in daylight. They and ε are means over polarisations. The film is free-standing and has that mean ε, and the sunlight is AM1.5G. The sphere is far smaller than the wavelength, and a value for a range is a mean over photon energy.", "The lowest plasmon is taken as the first energy at which ε₁ rises through zero with an ε₂ under 2, or under 5 if that zero is sharp. The strongest peak of energy loss can lie far higher. Over 8 eV ε₁ often grazes zero, so the plasmon can be many eV wide, and another zero could have counted. Its energy hasn't been tested against measurement."], "caution": "The crystal's structure or ground state is in some doubt; see the notes after the results.", "values": {"unscreened_plasma_energy_of_free_electrons_eV": 1.8, "least_unscreened_plasma_energy_over_polarisations_eV": 1.7, "polarisation_of_plasmon_and_onset": "along c", "lowest_plasmon_eV": 14.99, "interband_onset_eV": null, "reflectance_percent": {"450 nm": 50, "550 nm": 49, "633 nm": 51, "650 nm": 50}, "permittivity_at_633_nm": {"ε1": 16, "ε2": 25}, "interband_ε2": {"0.5 eV": 21, "0.75 eV": 17, "1 eV": 14, "1.25 eV": 14, "1.5 eV": 15, "2 eV": 25, "3 eV": 19, "5 eV": 10}, "colour_CIELAB": {"L*": 76, "a*": 2, "b*": 0, "C*": 2}, "sunlight_absorbed_by_an_opaque_piece_percent": 52, "daylight_through_a_10_nm_film_percent": 20, "width_of_hyperbolic_range_eV": 0.0, "absorption_of_a_small_sphere_in_water_um2_per_um3": {"400 to 700 nm": 11, "700 to 1350 nm": 3.6}, "mean_interband_ε2_from_800_to_2500_nm": 16}, "structure": {"cell": {"a": 6.48, "c": 4.561}, "sites": [["Y", "4g", 0.1739, 0.6739, 0], ["Pt", "2b", 0, 0, 0.5], ["Si", "4h", 0.3657, 0.8657, 0.5]], "relaxed_in": "r²SCAN", "starting_structure": "a calculated one from the Open Quantum Materials Database"}, "ground_state": {"method": "r²SCAN", "program": "dft", "energy_above_hull_meV_per_atom": 58, "magnetic_order": "none"}, "notes_on_the_results": {"notes": ["The free electrons' plasma energy is 1.80 eV (1.7 across c and 2.0 along c). The plasmon is given for light polarised along c, where the crystal conducts best. That polarisation's ε₁ first rises through zero at 0.37 eV, but with an ε₂ of 32 that is too damped to count as a plasmon. The lowest zero that is sharp, or has little loss, is the plasmon at 14.99 eV.", "Up to 8 eV, the mean ε₂ of the transitions between bands has a local peak of 25 at 2.0 eV. For light polarised along c, the ε₂ of the transitions between bands is already over 1 at 0.3 eV, the lowest energy that is looked at, so no onset is given. A clear window, in which it stays under 1 just above the plasmon, is looked for only where the plasmon lies under 5 eV.", "At 633 nm, by axis, ε is 19 + 30i across c and 10 + 14i along c. Depending on the polarisation, it reflects 55% across c and 42% along c, a contrast of 13 points.", "The absorption of a small sphere of it in water has no strong, clear peak between 0.5 and 5 eV, but rises to 46 μm² per μm³ by 5 eV. The sphere's plasmon needs ε₁ near −3.5 and a small ε₂.", "From 3.04 eV to 6.06 eV, ε₁ is negative for one polarisation and positive for another, and that is the widest of several such stretches. But to count as hyperbolic it has to be larger in size than ε₂ in both, and no such range is 0.05 eV wide. Within that stretch it comes nearest at 5.04 eV, where ε is −2.1 + 9.3i across c and 5.2 + 11i along c.", "The remaining notes are on the crystal's structure and ground state.", "Another structure of this formula, one from OQMD in space group C2/m, lies 43 meV per atom below the crystal."]}, "run_times": {"this_property": ["r²SCAN single point with independent-particle optics (10 atoms, 300 k-points, 150-point k-mesh for the optics, 136 bands, k·p interpolation between the k-points): 2.1 min on 4 vCPUs (Intel Xeon)."]}}